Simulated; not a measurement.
{"formula": "NaPbMgCl6", "space_group": "P-31c", "property": "effective masses", "method": {"name": "r²SCAN+rVV10 without spin–orbit coupling or phonons, as the bare bands' conductivity masses, averaged over each edge's carriers at 300 K", "program": "The DFT code and BoltzTraP2 26.3.1", "known_error": "We have no test on magnets or on bands as narrow as its holes', whose masses depend strongly on the functional, and whose real carriers often hop as small polarons."}, "notes": ["A carrier's mass is the harmonic mean over directions.", "The distance to the next band is the least at one k-point, among the states within 0.1 eV of the edge.", "A density-of-states mass is that of one band with both spins which would hold as many carriers.", "Spin–orbit coupling on its heavy atoms can change the masses markedly.", "The moments are held in their order, which a real crystal may have lost at 300 K. Another order, even of nearly the same energy, can halve or double a heavy mass.", "Coordinates of k are in the reciprocal axes of the conventional cell.", "The remaining notes are on the crystal's structure and ground state.", "r²SCAN+rVV10 can choose the wrong magnetic order, or give one to a crystal that really has none."], "caution": "Some of these results are doubtful; see the notes after them.", "structure": {"cell": {"a": 6.633, "c": 12.052}, "sites": [["Na", "2b", 0, 0, 0], ["Pb", "2c", "1/3", "2/3", 0.25], ["Mg", "2d", "2/3", "1/3", 0.25], ["Cl", "12i", 0.0242, 0.3641, 0.6284]], "relaxed_in": "r²SCAN+rVV10", "starting_structure": "a calculated one from the Alexandria database"}, "values": {"electron_mass_mₑ": 2.4, "electron_masses_by_direction_mₑ": {"in the ab plane": 1.8, "along c": 6.5}, "electron_density_of_states_mass_mₑ": 1.1, "effective_density_of_conduction_states_at_300_K_per_cm3": 3.1e+19, "conduction_bottom_at": "Γ", "distance_to_the_next_conduction_band_of_its_spin_eV": 0.0, "distance_to_the_conduction_bottom_of_the_other_spin_eV": 4.63, "hole_mass_mₑ": 8.6, "hole_masses_by_direction_mₑ": {"in the ab plane": 6.3, "along c": 32}, "hole_density_of_states_mass_mₑ": 12, "effective_density_of_valence_states_at_300_K_per_cm3": 9.9e+20, "valence_top_at": "near k = (0.35, −0.09, 0.1)", "distance_to_the_next_valence_band_of_its_spin_eV": 0.0, "distance_to_the_valence_top_of_the_other_spin_eV": 1.0}, "ground_state": {"method": "r²SCAN+rVV10", "program": "dft", "energy_above_hull_meV_per_atom": 65, "magnetic_order": "ferromagnetic", "kind_of_order_is_decided_in_this_method": false}, "notes_on_the_results": {"notes": ["The gap of these bands, 0.22 eV, is well under HSE06's, 0.73, so their edges may be other states than the real ones, or have other shapes.", "The remaining notes are on the crystal's structure and ground state.", "The magnetic order is undecided, since the lowest states are too close to rank with confidence.", "The gap depends on the order: in r²SCAN+rVV10 and on the same k-points, another state, with opposed spins and no net moment, has a gap that is 0.05 eV wider.", "In r²SCAN+rVV10, a gap as narrow as this crystal's is often half the real one, or less.", "By the formula's charges, its Pb has a partly filled s shell, so in the real crystal those ions may split into two valences, and have no moments. In our tests the lowest forms of BaBiO₃, SrBiO₃ and BiO₂ had two Bi sites and no moments."]}, "run_times": {"this_property": ["r²SCAN+rVV10 single point with band energies, 6 runs (18 atoms, 144 k-points, spin-polarised): from 17 s (bands at 24 k-points) to 73 s (bands at 320 k-points) on 16 vCPUs (Intel Xeon), summing to 4.1 min.", "BoltzTraP2, band interpolation and Boltzmann transport (18 atoms, 4 bands, 114 irreducible k-points): 4 s on 4 vCPUs (AMD EPYC).", "Together these used 66 vCPU-minutes."]}}